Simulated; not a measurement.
{"formula": "Cs3As", "space_group": "P6_3cm", "property": "a U for most anions' p and metals' d shells, and the gap", "method": {"name": "ACBN0, starting from the crystal as relaxed in r²SCAN+rVV10", "program": "Octopus 16.4; Quantum ESPRESSO 7.5", "run_in": "PBEsol+U by ACBN0", "as_run": ["Octopus calculated a U, less its J, for each shell below, from its own orbitals and occupations by ACBN0, self-consistently in PBEsol, without spin or spin–orbit coupling and with no atom moved."], "by_quantity": ["band gap: PBEsol with ACBN0's U's"], "in_general": "ACBN0 gives most anions' p shells and most metals' filled or filling d shells a U, from their Hartree–Fock energy, self-consistently in PBEsol without spin–orbit coupling. Its orbitals aren't orthogonalised, which can change gaps by 1 eV. A magnet starts from its ground state's order, and its orbitals' states aren't searched. On 67 crystals, four magnetic, our tests missed measured gaps by 0.5 eV on average, and by up to 2.4. Octopus calculates the U's and the bands, and Quantum ESPRESSO checks the gap with the same U's. Our own scripts read the gaps from them."}, "notes": ["Octopus calculated a U, less its J, for each shell below, from its own orbitals and occupations by ACBN0, self-consistently in PBEsol, without spin or spin–orbit coupling and with no atom moved.", "Hubbard U: As 4p 3.16 eV. No other shell gets one. A state counts towards a U by its share on that shell, so the U is smaller, often by half, where the shell's band mixes with another.", "The band edges were sought on the k-mesh, and at the ground state's own edges and nearest valleys."], "values": {"band_gap_by_ACBN0_in_eV": 0.76, "mean_U_of_the_most_electronegative_anion's_p_shell_by_ACBN0_in_eV": 3.2}, "structure": {"cell": {"a": 10.652, "c": 11.097}, "sites": [["Cs", "2a", 0, 0, 0], ["Cs", "4b", "1/3", "2/3", 0.1554], ["Cs", "6c", 0.29, 0, 0.2556], ["Cs", "6c", 0.3705, 0, 0.926], ["As", "6c", 0.3271, 0, 0.5894]], "relaxed_in": "r²SCAN+rVV10", "starting_structure": "a measured one from the Crystallography Open Database"}, "notes_on_the_results": {"notes": ["Band gap: those U's give 0.76 eV (Quantum ESPRESSO, which checks it, gives 0.76 eV). It is indirect, and the least direct one is 0.81 eV. In plain PBEsol, on the same structure, the gap is 0.10 eV."]}, "run_times": {"this_calculation": ["Octopus, PBEsol ACBN0 self-consistent DFT+U ground state with a second run without U (24 atoms, 2×2×2 k-mesh, 64×64×66 real-space grid): 3.0 h on 32 vCPUs (Intel Xeon)."]}}